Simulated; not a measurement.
{"formula": "MgCrF4", "space_group": "C2/c", "property": "electric field gradients and quadrupole couplings", "method": {"name": "r²SCAN+U (U = 1 eV on Cr)", "program": "dft", "known_error": "In our tests on 74 crystals, none a known magnet or with a U, 83 quadrupole couplings lay typically 10% from the measured ones, but small ones can be far off, and in four salts with nearly degenerate d orbitals Fe's Mössbauer splittings were mostly 1.6 to 3 times too large."}, "notes": ["The gradients are for atoms at rest. Vzz is the tensor's principal value of largest size. A coupling is the size of eQVzz/h, for the isotope's tabulated quadrupole moment Q (Stone, IAEA, INDC(NDS)-0833, 2021). A site's number counts its element's sites in the structure's order.", "The gradients are those of the magnetic state, whose order, uneven filling of the orbitals or slight distortion can give a site a gradient or an asymmetry that the structure's symmetry forbids. Where it makes a site's atoms differ, the largest is given. An NQR line leaves out the hyperfine field of that order, which would split it.", "The remaining notes are on the crystal's structure and ground state.", "In our tests on five chlorides and bromides, the gap in r²SCAN with a U was up to 1.5 eV too narrow. We have tested no fluoride, whose gap may be several eV too narrow.", "r²SCAN+U can choose the wrong magnetic order, or give one to a crystal that really has none."], "caution": "Some of these results are doubtful; see the notes after them.", "values": {"sites": {"Mg": {"Vzz_1e21_V_per_m2": -1.01, "asymmetry": 0.39, "Vzz_axis": "at 34° to its shortest bond (to F)", "isotope": "25Mg", "quadrupole_coupling_size_MHz": 4.86, "highest_NQR_line_MHz": 1.42}, "Cr": {"Vzz_1e21_V_per_m2": -1.92, "asymmetry": 0.83, "isotope": "53Cr", "quadrupole_coupling_size_MHz": 6.97, "highest_NQR_line_MHz": 3.86}, "F1": {"Vzz_1e21_V_per_m2": 5.48, "asymmetry": 0.94}, "F2": {"Vzz_1e21_V_per_m2": 5.82, "asymmetry": 0.66}}}, "structure": {"cell": {"a": 11.004, "b": 5.626, "c": 4.952, "beta": 112.22}, "sites": [["Mg", "4e", 0, 0.1778, 0.25], ["Cr", "4c", 0.25, 0.25, 0], ["F", "8f", 0.1031, 0.1044, 0.6683], ["F", "8f", 0.1324, 0.3711, 0.1885]], "relaxed_in": "r²SCAN+U (U = 1 eV on Cr)", "starting_structure": "a calculated one from the Alexandria database"}, "ground_state": {"method": "r²SCAN+U", "program": "dft", "energy_above_hull_meV_per_atom": 40, "magnetic_order": "ferromagnetic", "kind_of_order_is_decided_in_this_method": false}, "notes_on_the_results": {"notes": ["Where the asymmetry is near 1, Vzz's sign and axis say little.", "The remaining notes are on the crystal's structure and ground state.", "Learned potentials relaxed some other structures of this formula and put them higher, and DFT didn't calculate them, so one may still be lower.", "The lowest calculated mixture of competing phases rests on the fitted energy of Cr, with which that metal's compounds are usually off by 0.1 eV for each of its atoms, and seldom by over 0.3. Alloys and other metal-rich compounds of Cr are left out in r²SCAN+U, and one of them might lower the mixture.", "The magnetic order is undecided, since the lowest states are too close to rank with confidence.", "The gap depends on the order: in r²SCAN+U and on the same k-points, another state, with opposed spins and no net moment, has a gap that is 0.11 eV wider.", "The electrons with a U may settle in several states, and this is the lowest that a search found in this cell."]}, "run_times": {"this_property": ["r²SCAN+U single point with electric field gradients (12 atoms, 320 k-points, spin-polarised): 18 s on 16 vCPUs (AMD EPYC)."]}}